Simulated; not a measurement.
{"formula": "CaHf2F11", "space_group": "Ibam", "property": "magnetic moments under pressure", "method": {"name": "r²SCAN, from cells of slightly less and more volume with the shape and atoms relaxed, at 0 K", "program": "dft", "known_error": "In our tests of r²SCAN on three strongly magnetic metals, the net moment's fall with pressure was within 12% of the measured one in two of them, but three times too small in YFe₂, and in 29 crystals whose d ln m/d ln V was 1 or more, another meta-GGA found no magnetic order in half, and typically differed by a factor of two in the rest."}, "notes": ["The values leave out spin–orbit coupling.", "The remaining notes are on the crystal's structure and ground state.", "r²SCAN can give a metal moments that are too large, or that the real one lacks, and can choose the wrong order."], "caution": "Some of these results are doubtful; see the notes after them.", "values": {"log_moment_slope_with_log_volume": 0.04, "hydrostatic_bulk_modulus_GPa": 59.3}, "structure": {"cell": {"a": 7.759, "b": 10.049, "c": 10.703}, "sites": [["Ca", "4a", 0, 0, 0.25], ["Hf", "8j", 0.1357, 0.3197, 0], ["F", "4d", 0.5, 0, 0], ["F", "8j", 0.1285, 0.7174, 0], ["F", "16k", 0.1027, 0.1832, 0.1365], ["F", "16k", 0.2361, 0.0785, 0.368]], "relaxed_in": "r²SCAN", "starting_structure": "a calculated one from the Alexandria database"}, "ground_state": {"method": "r²SCAN", "program": "dft", "energy_above_hull_meV_per_atom": 93, "magnetic_order": "ferromagnetic", "kind_of_order_is_decided_in_this_method": false}, "notes_on_the_results": {"notes": ["With 2% less and more volume (steps of 0.02 in ln V), and the shape and atoms relaxed, in the same magnetic order, the pressure changes by +1.24 and −1.13 GPa, which is a bulk modulus of 59.3 GPa. Each 1% of volume changes a by 0.13%, b by 0.18% and c by 0.69%.", "The integral of the spin density's size, which is 0.08 μB per atom, changes by −0.07% when squeezed and by +0.08% when stretched, so d ln m/d ln V is 0.04. The net moment doesn't change.", "Its elastic constants didn't settle whether the structure is mechanically stable, and these results are for it with its symmetry kept.", "The remaining notes are on the crystal's structure and ground state.", "The magnetic order is undecided, since a rougher run with opposed spins, which are slight within the atomic spheres, ended near or below parallel spins and wasn't followed up.", "The ground state's Fermi level lies about 0.1 eV below a gap of about 7.4 eV, with 2 holes between them for every 28 atoms. The crystal's carriers and moments are those of holes in its anions' p bands. A functional without exact exchange spreads such holes too far, and so can a hybrid on the same symmetric structure. A real crystal would probably trap them, on single anions or in bonds between two, and not be a magnetic metal."]}, "run_times": {"this_property": ["r²SCAN relaxation in a fixed cell, 6 runs (28 atoms, 256 k-points, spin-polarised): from 66 s (2 steps) to 4.3 min (6 steps) on 16 vCPUs (Intel Xeon), summing to 14 min."]}}